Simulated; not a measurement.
{"formula": "AlH3", "space_group": "R-3c", "property": "band gap under pressure", "method": {"name": "r²SCAN, from cells of slightly less and more volume with the shape and atoms relaxed, at 0 K", "program": "dft", "known_error": "In our tests of r²SCAN on nine mostly stiff crystals without moments, the gap's dE/d ln V was on average 1.0 eV from the measured one and its dE/dP 7 meV per GPa, though a soft crystal's error per GPa can be many times that."}, "notes": ["The remaining notes are on the crystal's structure and ground state.", "The gap in r²SCAN is typically 20 to 30% too narrow, by our tests."], "structure": {"cell": {"a": 4.434, "c": 11.761}, "sites": [["Al", "6b", 0, 0, 0], ["H", "18e", 0.3728, 0, 0.25]], "relaxed_in": "r²SCAN", "starting_structure": "a calculated one from the Materials Project"}, "values": {"gap_slope_with_pressure_meV_per_GPa": 219, "gap_slope_with_log_volume_eV": -7.58, "least_direct_gap_slope_with_log_volume_eV": -6.89, "hydrostatic_bulk_modulus_GPa": 34.6}, "measured": ["The measured bulk modulus is 45.3 GPa, at room temperature, by x-ray diffraction under pressure, on a powder (Ciezak-Jenkins, ARL-TR-5463, 2011).", "A bulk modulus that is fitted to volumes under pressure depends on how fast the fit lets it rise with pressure, and can be off by several per cent. At room temperature it also tends to lie below its value at 0 K.", "Measured: bulk modulus 47.9 GPa (298 K, DAC XRD compression).", "Measured: bulk modulus 40 GPa.", "Measured: bulk modulus 40 GPa (synchrotron powder XRD under pressure)."], "ground_state": {"method": "r²SCAN", "program": "dft", "energy_above_hull_meV_per_atom": 0, "band_gap_eV": 3.01, "magnetic_order": "none"}, "notes_on_the_results": {"notes": ["With 2% less and more volume (steps of 0.02 in ln V), and the shape and atoms relaxed, the pressure changes by +0.71 and −0.68 GPa, which is a bulk modulus of 34.6 GPa. Each 1% of volume changes a by 0.44% and c by 0.12%.", "The r²SCAN gap changes by +149 meV when squeezed and by −155 meV when stretched, so dE/d ln V is −7.58 eV and dE/dP is 219.4 meV per GPa.", "The least direct gap changes by +135 meV when squeezed and by −140 meV when stretched, so its dE/d ln V is −6.89 eV and its dE/dP is 199.3 meV per GPa."]}, "run_times": {"this_property": ["r²SCAN relaxation in a fixed cell, 5 runs (8 atoms, 9×9×9 k-mesh): from 4 s to 7 s (both of those: 3 steps) on 16 vCPUs (AMD EPYC), summing to 27 s.", "r²SCAN single point with band energies, 3 runs (8 atoms, bands at 52 k-points): from 4 s (162 k-points) to 5 s (5×5×5 k-mesh) on 4 vCPUs (AMD EPYC), summing to 13 s.", "Together these used 8.1 vCPU-minutes."]}}